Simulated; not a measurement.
{"formula": "Mg3PdAu4", "space_group": "P4/mmm", "property": "relaxed structure and formation energy", "method": {"name": "r²SCAN", "program": "dft", "known_error": "On alloys and other crystals with few anions or none in our tests, it missed measured formation enthalpies by 0.05 eV per atom and volumes by 1.5% on average. Its competing phases and elements may have used any of our builds. Put on one zero, their energies agreed within 0.13 meV per atom in nine of ten, but about one magnetic run in fifty ended in another state."}, "notes": ["The values with spin–orbit coupling rest on a further run, with no atom moved. All the others leave it out.", "The hull is built from a list of measured and predicted phases of these elements, in the same method. Most of those were relaxed by a learned potential and then loosely by DFT, which in a few left the potential's cell as it was.", "In our tests the cohesive energies of 22 transition metals missed by 0.4 eV per atom on average, and a compound carries its elements' errors in proportion.", "The states at the Fermi level are averaged over about 0.1 eV.", "A label such as Mg1 counts that element's sites, in the structure's order.", "The formation energy is relative to hcp Mg, fcc Pd (ferromagnetic in r²SCAN, unlike the real metal; the moments lower that metal by about 10 meV per Pd atom) and fcc Au.", "Our list of phases has no other structure of this formula, so none was compared."], "structure": {"cell": {"a": 4.33, "c": 7.24}, "sites": [["Mg", "1a", 0, 0, 0], ["Mg", "1b", 0, 0, 0.5], ["Mg", "1c", 0.5, 0.5, 0], ["Pd", "1d", 0.5, 0.5, 0.5], ["Au", "4i", 0, 0.5, 0.245]], "relaxed_in": "r²SCAN", "before_relaxation": {"source": "a calculated one from the Alexandria database", "space_group": "Pmma", "cell": {"a": 9.48, "b": 6.145, "c": 4.809}, "sites": [["Mg", "2a", 0, 0, 0], ["Mg", "2e", 0.25, 0, 0.4256], ["Mg", "2f", 0.25, 0.5, 0.4028], ["Pd", "2b", 0, 0.5, 0], ["Au", "4h", 0, 0.2483, 0.5], ["Au", "4k", 0.25, 0.2486, 0.9144]]}}, "values": {"formation_energy_eV_per_atom": -0.53, "energy_above_hull_meV_per_atom": 43, "cohesive_energy_eV_per_atom": 3.39, "band_gap_eV": 0.0, "states_at_fermi_level_per_eV_per_atom": 0.29, "unenhanced_sommerfeld_coefficient_mJ_per_K2_per_mol_of_atoms": 0.7, "density_g_per_cm3": 11.83, "volume_Å3_per_atom": 16.97, "magnetic_order": "none", "formation_energy_with_spin_orbit_eV_per_atom": -0.536, "band_gap_with_spin_orbit_eV": 0.0, "states_at_fermi_level_with_spin_orbit_per_eV_per_atom": 0.3, "dimensions_of_bonding": 3, "is_polar": false, "nearest_neighbours_Å": {"Mg–Au": 2.8, "Pd–Au": 2.85}, "neighbours": {"Mg1": "8 Au at 2.80 Å and 4 Mg at 3.06 Å [cuboctahedron]", "Mg2": "8 Au at 2.85 Å and 4 Pd at 3.06 Å [cuboctahedron]", "Mg3": "8 Au at 2.80 Å and 4 Mg at 3.06 Å [cuboctahedron]", "Pd": "8 Au at 2.85 Å and 4 Mg at 3.06 Å [cuboctahedron]", "Au": "6 Mg (4 at 2.80 and 2 at 2.85 Å), 2 Pd at 2.85 Å and 4 Au at 3.06 Å [cuboctahedron]"}, "lowest_mixture_of_other_formulas": [{"formula": "MgAu", "space_group": "Pm-3m", "share_of_atoms": 0.5, "formation_energy_eV_per_atom": -0.61, "structure_is_from": "the Materials Project"}, {"formula": "MgPdAu2", "space_group": "P4/mmm", "share_of_atoms": 0.5, "formation_energy_eV_per_atom": -0.536, "structure_is_from": "Alexandria"}], "energy_above_that_mixture_meV_per_atom": 43}, "notes_on_the_results": {"notes": ["DFT reaches this structure both by itself and after a learned potential has taken the relaxation's first steps. No distortion of lower symmetry was looked for, except any that an order of spins or orbitals brings, so the crystal may be unstable against one.", "The crystal's relaxation began in space group Pmma with 16 atoms in the primitive cell, and ended within 0.03 Å of the higher symmetry of space group P4/mmm.", "No lower state came from starting with parallel or opposed spins."]}, "run_times": {"relaxation_and_ground_state": ["The learned potential PET-MAD, first guess at the structure, which DFT may not use (16 atoms): 19 s on 4 vCPUs (AMD EPYC).", "r²SCAN single point, 13 runs: from 6 s (8 atoms, 64 k-points, spin-polarised) to 53 s (16 atoms, 128 k-points, spin-polarised, light settings) on 4 vCPUs, summing to 4.5 min.", "r²SCAN single point, 10 runs: from 13 s (16 atoms, 120 k-points, spin-polarised, light settings) to 46 s (32 atoms, 72 k-points, spin-polarised, light settings) on 16 vCPUs (Intel Xeon), summing to 4.0 min.", "r²SCAN relaxation, 4 runs (16 atoms): from 9 s (48 k-points, 5 steps) to 47 s (144 k-points, 11 steps) on 16 vCPUs (Intel Xeon), summing to 1.7 min.", "r²SCAN relaxation (8 atoms, 294 k-points, 5 steps): 12 s on 4 vCPUs (AMD EPYC).", "r²SCAN single point with band energies (8 atoms, 384 k-points, bands at 165 k-points): 26 s on 4 vCPUs (Intel Xeon).", "r²SCAN single point with density of states (8 atoms, 128 k-points, 1,024-point k-mesh for the density of states): 20 s on 4 vCPUs (Intel Xeon).", "r²SCAN+SOC single point with density of states (8 atoms, 128 k-points, 1,024-point k-mesh for the density of states): 22 s on 16 vCPUs (Intel Xeon).", "Together these used 2.0 vCPU-hours."]}}